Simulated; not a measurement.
{"formula": "MnS", "space_group": "P6_3mc", "property": "electronic permittivity and Born charges", "method": {"name": "HSE06 perturbation theory, with the ions held, on the structure from r²SCAN, in its magnetic order and averaged over that order's domains", "program": "dft", "known_error": "In our tests of HSE06 on 15 magnetic insulators, beside four in which it gave no value or didn't finish, the electronic permittivity was typically 6% from the measured one, and no crystal's mean error was much over 10%, except in two compounds of Eu, whose values were 20 and 51% too high."}, "notes": ["The indices and the reflectance, at normal incidence, hold well below the gap and above the vibrations, and the polarisability is by Clausius and Mossotti's relation. A single permittivity is a mean over directions, and the single index and the reflectance follow from the mean electronic permittivity. The principal indices are listed lowest first, and the birefringence is their spread.", "Tensors have x along a and y in the plane of a and b, and a Born tensor is that of the atom at its site's listed position, with a row for each direction of the field.", "The structure's stability wasn't tested in HSE06.", "The remaining notes are on the crystal's structure and ground state.", "r²SCAN can choose the wrong magnetic order, or give one to a crystal that really has none."], "caution": "The crystal's structure or ground state is in some doubt; see the notes after the results.", "values": {"electronic_permittivity": 5.02, "refractive_index": 2.24, "principal_refractive_indices": [2.232, 2.232, 2.258], "birefringence": 0.026, "reflectance_below_the_gap": 0.147, "electronic_polarisability_Å3_per_formula_unit": 5.85, "electronic_permittivity_tensor": [[4.98, 0, 0], [0, 4.98, 0], [0, 0, 5.1]], "born_charges_e": [{"site": "Mn", "mean": 1.91, "tensor": [[1.87, 0, 0], [0, 1.87, 0], [0, 0, 1.97]]}, {"site": "S", "mean": -1.91, "tensor": [[-1.87, 0, 0], [0, -1.87, 0], [0, 0, -1.97]]}]}, "measured": ["Measured: electronic permittivity 6 (γ).", "Measured: refractive index 2.45 (wurtzite, at 589 nm, mean over directions).", "Measured: refractive index 2.45 (wurtzite, at 589 nm, average over directions)."], "structure": {"cell": {"a": 3.92, "c": 6.426}, "sites": [["Mn", "2b", "1/3", "2/3", 0], ["S", "2b", "1/3", "2/3", 0.3744]], "relaxed_in": "r²SCAN", "starting_structure": "a calculated one from the Materials Project"}, "ground_state": {"method": "r²SCAN", "program": "dft", "energy_above_hull_meV_per_atom": 0, "magnetic_order": "antiferromagnetic"}, "notes_on_the_results": {"notes": ["The remaining notes are on the crystal's structure and ground state.", "In its magnetic order, a distortion strains the crystal by up to 0.3%, which is averaged out in the structure that is given.", "Without a U, the gap in r²SCAN of a compound with moments on an open d shell can be several times too narrow."]}, "run_times": {"this_property": ["HSE06 single point (16 atoms, 3×3×3 k-mesh, spin-polarised): 36 s on 16 vCPUs (AMD EPYC).", "HSE06 DFPT permittivity and Born charges with their ground state (16 atoms, 3×3×3 k-mesh, further k-points of its own for the field's response, spin-polarised): 4.5 min on 32 vCPUs (AMD EPYC).", "Together these used 2.6 vCPU-hours."]}}